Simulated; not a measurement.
{"subject": "Zn₂SnO₄ with Mo on 6.25% of the Sn sites (7.7×10²⁰ cm⁻³)", "series": ["Dopants on 6.25% of the Sn sites of Zn₂SnO₄ (7.7×10²⁰ cm⁻³)", "Mo on Sn in Zn₂SnO₄"], "host": {"name": "Zn₂SnO₄", "space_group": "P4_122", "conventional_vectors_ang": {"a": [6.133, 0.0, 0.0], "b": [0.0, 6.133, 0.0], "c": [0.0, 0.0, 8.615]}, "about": "Its lattice was relaxed beforehand in our DFT code, with r²SCAN. It's an inverse spinel with its octahedral Zn and Sn ordered.", "conduction_edge_at": "Γ", "valence_edge_at": "0.56 of the way from Γ to Z"}, "cell": {"about": "One neutral dopant in a periodic cell with the undoped lattice, so the dopants form an ordered array, all of them substitutional, with no pairs, clusters or compensating defects. It doesn't show whether so much can be dissolved, or how much of it would be active in a real sample. In particular, one neutral dopant can't form a negative DX centre by taking another's electron.", "formula": "Zn32Sn15O64Mo", "nearest_dopants_apart_ang": 12.2, "vectors_ang": [[6.133, 6.133, 8.615], [6.133, -6.133, -8.615], [-6.133, 6.133, -8.615]]}, "structure": {"method": "r²SCAN in VASP 6.6.1 (our patched build), on a k-mesh of 3×3×3, through Γ, with our own optimiser. PBEsol first relaxed 6 starts with no symmetry in a cell of 56 atoms: the dopant on its site, with its neighbours moved out or in, with a bond broken in either of two ways, and shaken. r²SCAN then relaxed the lowest few there, each with the symmetry that it nearly had, and the best once more with no symmetry and a bond stretched. That search was repeated in a cell of 28 atoms, where free electrons cost more, and its best form, if new, was tried too. The lowest, and up to five others that might be lower at this concentration, were then relaxed in this cell. A form with less symmetry is taken only if it's lower by about 0.03 eV. In r²SCAN, a dopant whose valence differs from the replaced atom's began with a moment, and unless one is given lost it, or was lower without it. A hybrid's own relaxation, which wasn't run, might trap a carrier that this leaves free.", "known_error": "The search can miss a lower form for a dopant with two or more spare electrons. ", "site": "Sn site, beside 6 O", "point_group": "2", "keeps_the_site's_symmetry": true, "dopant's_move_ang": 0.01, "bonds_ang": ["O 1.972", "O 1.972", "O 2.081", "O 2.081", "O 2.100", "O 2.100"], "moment_bohr_magnetons": 2.0, "the_replaced_atom's_bonds_ang": ["O 2.035", "O 2.035", "O 2.080", "O 2.080", "O 2.112", "O 2.112"], "atoms_near_the_dopant_ang": ["Mo 0.000 0.000 0.000", "O 1.446 -1.340 0.033", "O -1.446 -1.340 -0.033", "O 1.432 1.508 0.084", "O -1.431 1.508 -0.084", "O 0.152 0.132 2.091", "O -0.152 0.132 -2.090", "Zn -3.055 -0.029 -0.003", "Zn 3.055 -0.029 0.003", "Zn 1.658 -1.408 2.167", "Zn -1.658 -1.408 -2.167", "Sn 1.613 1.640 2.155", "Sn -1.613 1.640 -2.155", "Zn -1.508 -2.977 1.087", "Zn 1.508 -2.977 -1.087", "Zn -1.496 0.132 3.225", "Zn 1.496 0.132 -3.226", "O 3.001 0.143 2.078", "O -3.001 0.143 -2.078", "Zn -1.504 3.154 1.072", "Zn 1.504 3.154 -1.072", "O 0.137 -2.996 2.244", "O -0.137 -2.996 -2.243", "O 3.114 0.146 -2.082", "O -3.114 0.146 2.082", "O 0.132 3.143 2.245", "O -0.132 3.143 -2.245"]}, "lattice_strain": {"method": "r²SCAN in VASP 6.6.1 (our patched build): the doped cell's stress, less the undoped cell's and corrected for the plane waves' cutoff and the forces left on its atoms, over the host's stiffness. This is the strain that would free the cell, to first order, averaged over the dopant's orientations. It includes the free carriers' own effect. The bands below are at the undoped lattice, and the gap's further change is the undoped host's under this strain, in r²SCAN.", "known_error": "Against measured lattices, for 17 dopants in Si, Ge, diamond, GaAs, GaSb and two oxides, the median error in the strain over the dopants' density was 0.25 Å³, or 9%, with every sign right, which passed our check. In those oxides, Nb's in SrTiO₃ was 1% too large, and Sn's in In₂O₃ 37% too small. It has no layered host.", "mean_linear_strain_percent": -0.042, "by_axis_percent": {"across c": -0.101, "along c": 0.075}, "linear_strain_over_the_dopants'_density_ang3": -0.54, "gap's_further_change_eV": 0.002}, "bands": {"method": "Each method is a self-consistent run in VASP 6.6.1 (our patched build) on the structure above, with a Gaussian smearing of 0.08 eV and no spin–orbit coupling. Our own script unfolds its orbitals by projecting them on the host's Bloch states. A doped cell's band edge is where most of the weight of the host's edge state has gone, so the dopant's own states may lie in the gap beyond it. Where the dopant splits degenerate states, an edge or valley is the mean of those that fold onto one k-point of the cell. Changes are from the same cell with no dopant, and an edge's own shift is against the mean potential at the cores of the host's atoms beyond the dopant's neighbours. A share on an atom is that of the weight within all the atoms' spheres. Carriers count as free where over half of their orbital (or 35%, if that gives a whole number of them) lies on the host's few states nearest the edge, or nearly all on its nearest dozen, and the edge itself holds some. Two filled orbitals that share one such state evenly count as one. The plane waves reach 430 eV, with the PAW files Mo_sv, O_GW, Sn_d and Zn_GW. The array folds host states near the conduction edge onto each other, and the dopant's self-consistent potential mixes them. The scattering potential is the root-mean-square matrix element between those that first become nearly level, about 1.11 eV from the edge and 0.63 Å⁻¹ apart, times the cell's volume. Where a second band is nearly level at the same wavevector, the mean includes the element with it too, which may be zero by symmetry. In the Born approximation the rate of scattering between them goes as its square. It isn't a mobility, and says nothing of scattering between other states. It's left out where the dopant mixes them strongly with further levels. Levels are from the doped cell's valence edge, and their ranges are over the k-points that were run. The dopant's own are the states with over a quarter of their weight on it, within the energies that were looked at.", "known_error": "Which of a dopant's carriers are bound, and its own levels, weren't checked against measurements, and one dopant in a cell can't be a mixture of charge states. Mo on 6.25% of In₂O₃'s In sites has no free electrons here in HSE06, though measured Mo-doped films have 2 to 5×10²⁰ cm⁻³. In our tests on F in ZnO and Al in Si, a cutoff of 620 eV with finer grids moved the meta-GGAs' change of gap, Fermi level and mass by at most 1%. For Al in 54 atoms of Si, a finer k-mesh moved HSE06's by 3%, 1% and under 1%. The array's shape matters. For 147 dopants in two shapes of cell, scaled to one concentration, r²SCAN's change of gap differed by a median of 0.012 eV (28% of it), and for one in ten by over 0.04 eV, or more than its own size. ", "r²SCAN, a meta-GGA": {"k_mesh": "3×3×3, through Γ", "spin": "It was started with a moment, and the array's moments are all parallel. An edge's level is the two spins' mean.", "outcome": "It gives no free carriers.", "moment_bohr_magnetons": {"cell": 2.0, "in_the_dopant's_sphere": 1.68, "in_its_neighbours'": 0.08}, "undoped_gap_eV": 2.006, "gap_change_eV": 0.082, "conduction_edge": {"shift_eV": 0.075, "weight_kept_percent": 97, "on_the_dopant_percent": 0.8, "minority_spin_over_majority_eV": 0.008}, "valence_edge": {"shift_eV": -0.007, "weight_kept_percent": 99, "on_the_dopant_percent": 0.2, "minority_spin_over_majority_eV": 0.008}, "gap_between_the_cell's_filled_and_empty_bands_at_the_k_points_run_eV": 0.223, "conduction_band_at_the_level_that_one_electron_for_each_dopant_would_reach": {"slope_over_the_undoped_band's": 0.98, "with_only_the_seven_nearest_put_down_to_the_array": 0.98, "with_the_array's_own_slowing": 0.96, "weight_kept_percent": 97, "on_the_dopant_percent": 0.9, "mostly_in_its_shell": "d", "on_the_replaced_atom_when_undoped_percent": 1.3}, "scattering_potential_for_electrons_eV_ang3": 55.0, "impurity_bands_in_the_gap": [{"spin": "majority", "mean_eV": 1.77, "range_eV": [1.68, 1.86], "filled_percent": 100, "on_the_dopant_percent": 73, "on_its_neighbours_percent": 16, "can_hold_electrons": 2}], "dopant's_own_levels": [{"shell": "d", "lies": "in the gap", "spin": "majority", "mean_eV": 1.77, "range_eV": [1.68, 1.86], "filled_percent": 100, "on_the_dopant_percent": 73}, {"shell": "d", "lies": "in the conduction band", "spin": "majority", "mean_eV": 2.71, "range_eV": [2.61, 2.75], "filled_percent": 0, "on_the_dopant_percent": 71}, {"shell": "d", "lies": "in the conduction band", "spin": "minority", "mean_eV": 3.98, "range_eV": [3.54, 4.5], "filled_percent": 0, "on_the_dopant_percent": 67}], "energies_looked_at_eV": [-1.1, 5.6], "notes": ["The cell's own gap is narrower than that between these edges, since other states lie between them."]}, "TASK, a meta-GGA made for band gaps": {"k_mesh": "3×3×3, through Γ", "spin": "It was started with a moment, and the array's moments are all parallel. An edge's level is the two spins' mean.", "outcome": "It gives no free carriers.", "moment_bohr_magnetons": {"cell": 2.0, "in_the_dopant's_sphere": 1.8, "in_its_neighbours'": -0.04}, "undoped_gap_eV": 2.894, "gap_change_eV": 0.088, "conduction_edge": {"shift_eV": 0.082, "weight_kept_percent": 94, "on_the_dopant_percent": 2.0, "minority_spin_over_majority_eV": 0.006}, "valence_edge": {"shift_eV": -0.006, "weight_kept_percent": 99, "on_the_dopant_percent": 0.2, "minority_spin_over_majority_eV": 0.005}, "gap_between_the_cell's_filled_and_empty_bands_at_the_k_points_run_eV": 0.771, "conduction_band_at_the_level_that_one_electron_for_each_dopant_would_reach": {"slope_over_the_undoped_band's": 0.98, "with_only_the_seven_nearest_put_down_to_the_array": 0.98, "with_the_array's_own_slowing": 0.96, "weight_kept_percent": 96, "on_the_dopant_percent": 0.8, "mostly_in_its_shell": "d", "on_the_replaced_atom_when_undoped_percent": 1.5}, "scattering_potential_for_electrons_eV_ang3": 62.0, "impurity_bands_in_the_gap": [{"spin": "majority", "mean_eV": 1.91, "range_eV": [1.82, 1.99], "filled_percent": 100, "on_the_dopant_percent": 73, "on_its_neighbours_percent": 17, "can_hold_electrons": 2}, {"spin": "majority", "mean_eV": 2.77, "range_eV": [2.76, 2.78], "filled_percent": 0, "on_the_dopant_percent": 76, "on_its_neighbours_percent": 16, "can_hold_electrons": 1}], "dopant's_own_levels": [{"shell": "d", "lies": "in the gap", "spin": "majority", "mean_eV": 1.91, "range_eV": [1.82, 1.99], "filled_percent": 100, "on_the_dopant_percent": 73}, {"shell": "d", "lies": "in the gap", "spin": "majority", "mean_eV": 2.77, "range_eV": [2.76, 2.78], "filled_percent": 0, "on_the_dopant_percent": 76}, {"shell": "d", "lies": "in the conduction band", "spin": "minority", "mean_eV": 4.56, "range_eV": [4.08, 4.85], "filled_percent": 0, "on_the_dopant_percent": 73}, {"shell": "d", "lies": "in the conduction band", "spin": "majority", "mean_eV": 6.22, "range_eV": [6.05, 6.53], "filled_percent": 0, "on_the_dopant_percent": 33}], "energies_looked_at_eV": [-1.2, 6.5], "notes": ["The cell's own gap is narrower than that between these edges, since other states lie between them."]}, "LAK, a meta-GGA made for gaps and bonding": {"k_mesh": "3×3×3, through Γ", "spin": "It was started with a moment, and the array's moments are all parallel. An edge's level is the two spins' mean.", "outcome": "It gives no free carriers.", "moment_bohr_magnetons": {"cell": 2.0, "in_the_dopant's_sphere": 1.71, "in_its_neighbours'": 0.09}, "undoped_gap_eV": 2.267, "gap_change_eV": 0.079, "conduction_edge": {"shift_eV": 0.073, "weight_kept_percent": 97, "on_the_dopant_percent": 0.8, "minority_spin_over_majority_eV": 0.01}, "valence_edge": {"shift_eV": -0.006, "weight_kept_percent": 98, "on_the_dopant_percent": 0.2, "minority_spin_over_majority_eV": 0.008}, "gap_between_the_cell's_filled_and_empty_bands_at_the_k_points_run_eV": 0.605, "conduction_band_at_the_level_that_one_electron_for_each_dopant_would_reach": {"slope_over_the_undoped_band's": 0.98, "with_only_the_seven_nearest_put_down_to_the_array": 0.98, "with_the_array's_own_slowing": 0.97, "weight_kept_percent": 97, "on_the_dopant_percent": 0.7, "mostly_in_its_shell": "d", "on_the_replaced_atom_when_undoped_percent": 1.4}, "scattering_potential_for_electrons_eV_ang3": 55.0, "impurity_bands_in_the_gap": [{"spin": "majority", "mean_eV": 1.65, "range_eV": [1.56, 1.74], "filled_percent": 100, "on_the_dopant_percent": 72, "on_its_neighbours_percent": 17, "can_hold_electrons": 2}], "dopant's_own_levels": [{"shell": "d", "lies": "in the gap", "spin": "majority", "mean_eV": 1.65, "range_eV": [1.56, 1.74], "filled_percent": 100, "on_the_dopant_percent": 72}, {"shell": "d", "lies": "in the conduction band", "spin": "majority", "mean_eV": 2.77, "range_eV": [2.74, 2.78], "filled_percent": 0, "on_the_dopant_percent": 76}, {"shell": "d", "lies": "in the conduction band", "spin": "minority", "mean_eV": 4.2, "range_eV": [3.77, 4.74], "filled_percent": 0, "on_the_dopant_percent": 72}], "energies_looked_at_eV": [-1.1, 5.8], "notes": ["The cell's own gap is narrower than that between these edges, since other states lie between them."]}, "no_result": {"HSE06": "It wasn't run in this cell."}, "agreement": "The methods agree on the number of free carriers. At the undoped lattice the gap widens in r²SCAN, TASK and LAK."}, "run_times": ["PBEsol relaxation of a doped cell in VASP, 12 runs (28 to 56 atoms): 136 to 1,162 s each on 8 vCPUs (AMD EPYC, Intel Xeon).", "r²SCAN relaxation of a doped cell in VASP, 7 runs (28 to 112 atoms): 1,683 to 10,630 s each on 32 vCPUs (AMD EPYC, Intel Xeon).", "r²SCAN relaxation of a doped cell in VASP, 3 runs (28 atoms): 843 to 1,324 s each on 16 vCPUs (Intel Xeon).", "r²SCAN bands of the doped cell in VASP (112 atoms): 4,502 s on 32 vCPUs (AMD EPYC).", "r²SCAN bands of the undoped cell in VASP (112 atoms): 1,622 s on 32 vCPUs (AMD EPYC).", "TASK bands of the doped cell in VASP (112 atoms): 5,430 s on 32 vCPUs (AMD EPYC).", "TASK bands of the undoped cell in VASP (112 atoms): 1,733 s on 32 vCPUs (Intel Xeon).", "LAK bands of the doped cell in VASP (112 atoms): 5,274 s on 32 vCPUs (AMD EPYC).", "LAK bands of the undoped cell in VASP (112 atoms): 1,839 s on 32 vCPUs (AMD EPYC).", "r²SCAN stress of the doped cell in VASP (112 atoms): 7,385 s on 32 vCPUs (AMD EPYC).", "r²SCAN stress of the undoped cell in VASP (112 atoms): 1,840 s on 32 vCPUs (Intel Xeon)."]}